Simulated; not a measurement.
{"formula": "PdCuZnGa", "space_group": "F-43m", "property": "optical response and colour of a metal", "method": {"name": "r²SCAN", "program": "dft", "known_error": "In our tests on 21 metals, its reflectance near 633 nm missed the measured one by 4 percentage points in the median, but by 19 to 28 in copper, TiN and AuAl₂, and in an earlier test by 38 in VN."}, "notes": ["The spectrum is that of independent particles, without local fields or spin–orbit coupling. The free electrons' damping isn't calculated, but taken as 0.1 eV. The transitions between bands are smeared by 0.1 eV, and their lifetimes, which would smooth peaks and dips, are left out.", "A reflectance is a flat surface's at normal incidence, and the colour is that of its mirror reflection in daylight. They and ε are means over polarisations. The film is free-standing and has that mean ε, and the sunlight is AM1.5G. The sphere is far smaller than the wavelength, and a value for a range is a mean over photon energy. The dip is the lowest clear local minimum from 390 to 750 nm, and its place is only rough.", "r²SCAN puts the filled d bands of Cu too high, so any transitions from them begin too low, in a true metal by some tenths of an eV.", "The lowest plasmon is taken as the first energy at which ε₁ rises through zero with an ε₂ under 2, or under 5 if that zero is sharp. The strongest peak of energy loss can lie far higher."], "structure": {"cell": {"a": 6.008}, "sites": [["Pd", "4a", 0, 0, 0], ["Cu", "4b", 0.5, 0.5, 0.5], ["Zn", "4c", 0.25, 0.25, 0.25], ["Ga", "4d", 0.75, 0.75, 0.75]], "relaxed_in": "r²SCAN", "starting_structure": "a calculated one from the Open Quantum Materials Database"}, "values": {"unscreened_plasma_energy_of_free_electrons_eV": 8.83, "lowest_plasmon_eV": 2.29, "interband_onset_eV": null, "width_of_clear_window_above_plasmon_eV": 0.0, "reflectance_percent": {"450 nm": 41, "550 nm": 33, "633 nm": 91, "650 nm": 92}, "permittivity_at_633_nm": {"ε1": -9.3, "ε2": 1.6}, "dip_in_reflectance": {"wavelength_nm": 530, "reflectance_percent": 26}, "interband_ε2": {"0.5 eV": 8.7, "0.75 eV": 2.6, "1 eV": 1.3, "1.25 eV": 0.9, "1.5 eV": 0.69, "2 eV": 0.61, "3 eV": 10, "5 eV": 7.2}, "plasmonic_quality_−ε1/ε2_at_633_nm": 5.9, "colour_CIELAB": {"L*": 77, "a*": 36, "b*": 12, "C*": 38}, "sunlight_absorbed_by_an_opaque_piece_percent": 22, "daylight_through_a_10_nm_film_percent": 66, "absorption_of_a_small_sphere_in_water_um2_per_um3": {"400 to 700 nm": 30, "700 to 1350 nm": 0.79}, "mean_interband_ε2_from_800_to_2500_nm": 2.1}, "ground_state": {"method": "r²SCAN", "program": "dft", "energy_above_hull_meV_per_atom": 47, "magnetic_order": "none"}, "notes_on_the_results": {"notes": ["With the transitions between bands, the lowest plasmon lies at 2.29 eV, where the mean ε₁ rises through zero and ε₂, with the free electrons' part, is 3.8. With such a loss a zero counts only if its width is under a fifth of its energy, and this one's width is 0.35 eV.", "Up to 8 eV, the mean ε₂ of the transitions between bands has a local peak of 10 at 3.2 eV. It is already over 1 at 0.3 eV, the lowest energy that is looked at, so no onset is given. But it falls under 1 higher up. Counting only energies below 5 eV, it stays there longest from 1.18 eV, and that stretch ends at 2.10 eV. It is over 1 at the plasmon, so no clear window, in which it would stay under 1, opens there.", "Between 0.5 and 5 eV, a small sphere of it in water absorbs with its most prominent peak at 2.15 eV, where its cross-section for each volume is 110 μm² per μm³ and ε is −3.8 + 2.1i. The sphere's plasmon needs ε₁ near −3.5 and a small ε₂."]}, "run_times": {"this_property": ["r²SCAN single point with independent-particle optics (4 atoms, 10×10×10 k-mesh, 55 bands, k·p interpolation between the k-points): 23 s on 4 vCPUs (AMD EPYC)."]}}